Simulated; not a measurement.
{"material": "amorphous Pr₀.₆Ga₀.₄O₁.₅ on Si", "family": "amorphous insulators on silicon, germanium and other cubic channels", "design": {"channel": "Si", "host": "Pr", "guest": "Ga", "share": 0.4, "nitrogen": 0}, "what": "one periodic stack of amorphous Pr₀.₆Ga₀.₄O₁.₅ and Si(001), with two interfaces", "formula": "Ga18Pr28O85Si88", "method": "A stack is periodic, with two abrupt interfaces on Si(001), and has no native oxide, interlayer, hydrogen or fixed charge. The insulator has just enough extra anions to take the electrons of the faces' cut bonds. The insulator was melted and quenched between the faces by the learned potential PET-MAD, with every mass set to 25 u, under restraints that keep the channel whole, its back bonds free of anions, the anions apart and the film unpolarised. Then r²SCAN relaxed it for up to about eight steps at one k-point, with the channel's inner planes held, and lined up the two sides by the potentials at their atoms. The insulator's edges are medians over 6 cells of the glass alone, which PET-MAD quenched and r²SCAN relaxed. They are from PBE0 with 1/ε∞ of exact exchange, in one snapshot of PET-MAD's zero-point and 300 K vibrations. The channel's edges are HSE06's at r²SCAN's lattice, with the valence edge raised as spin–orbit coupling raises r²SCAN's. The code is our DFT code, but for the channel's lattice and spin–orbit shift and the glass's ε∞, which are VASP's.", "check_against_measurements": {"summary": "This method failed its check, against internal photoemission from one group on 12 channels and photoemission from seven groups on silicon. Between channels, a change in the insulator's conduction edge over the channel's valence edge was 0.68 eV off (root mean square), where 0.5 was allowed and predicting no change gives 0.70. A change of insulator was 0.69 eV off for electrons, against 0.64, and 0.87 for holes, against 0.92. Without silica, both were about twice as far off as predicting no change. Against internal photoemission, the conduction edges of insulators other than silica lay 0.5 eV too low on silicon, on average, and 0.5 eV too high on germanium. Barriers for holes were 0.7 eV too high on average, and Al₂O₃'s and HfO₂'s on silicon 0.9 to 2.3 eV too high. Nine of the alloy channels weren't compared, SiGe among them. The channel's gap, which the barrier for electrons subtracts, is unchecked, as are the density, the permittivity and the bonds.", "properties": {}}, "known_limit": "Where our DFT code holds a lanthanide's 4f shell in the core, it uses pslibrary's PAW files with an added f projector. That projector was set by agreement with VASP, so a repeat in VASP isn't wholly independent.", "caveats": ["The potential feels no long-range field, and it sets where the ions near the interface end up, and so the interface's dipole. Melting eight pairs again in r²SCAN moved their mean barriers by up to 0.7 eV, and the standard errors leave that out.", "A stack has a gap if r²SCAN gives it over 0.3 eV at its one k-point. The others are averaged in, and the mean is unsound if they are the majority.", "The learned potential treated Pr as La. DFT has Pr with its 4f shell in the core, so the edges leave out any 4f levels.", "By our own rule, a cell is partly crystallised if its cations' strongest Bragg peak is over half a perfect crystal's. Glassy ones have 0.15 to 0.4 of it, and some lie between.", "The hybrid's gaps of these glasses can miss those of real films by about 2 eV either way. Silica's is 9.9 eV against a measured 8.9 (Afanas'ev and Stesmans, 2000)."], "this_stack": {"electron_barrier_ev": 1.545, "hole_barrier_ev": 2.419, "r2scan_gap_at_one_k_point_ev": 1.221}, "mean_of_all_stacks": {"electron_barrier_ev": 1.51, "hole_barrier_ev": 2.455, "percent_with_a_gap": 60.0}, "partly_crystallised": false, "strongest_bragg_peak_of_the_cations": 0.153, "mean_atom_of_the_channel_faces": {"bonds_to_insulator_anions": 2.0, "bonds_to_insulator_cations": 0.0, "bonds_along_the_face": 0.0, "share_with_under_four_bonds": 0.0}, "largest_force_left_ev_angstrom": 0.095, "quench_ps": 14.1, "structure_from_learned_potential": {"lattice_angstrom": [[10.88, 0.0, 0.0], [0.0, 10.88, 0.0], [0.0, 0.0, 31.878]], "sites_fractional": [["Si", 0.9854, 0.9704, 0.4295], ["Si", 0.2741, 0.2678, 0.4236], ["Si", 0.0246, 0.5208, 0.4249], ["Si", 0.2291, 0.7291, 0.4273], ["Si", 0.5278, 0.0087, 0.4255], ["Si", 0.7292, 0.231, 0.4259], ["Si", 0.49, 0.4721, 0.4258], ["Si", 0.7711, 0.7697, 0.4282], ["Si", 0.1295, 0.3762, 0.3831], ["Si", 0.3785, 0.1174, 0.3848], ["Si", 0.1229, 0.8689, 0.3841], ["Si", 0.3794, 0.6235, 0.3865], ["Si", 0.6279, 0.3708, 0.3819], ["Si", 0.8807, 0.122, 0.3873], ["Si", 0.6348, 0.8734, 0.3826], ["Si", 0.879, 0.6289, 0.3848], ["Si", 0.0005, 0.2493, 0.3426], ["Si", 0.2483, 0.9977, 0.3423], ["Si", 0.9993, 0.7497, 0.3402], ["Si", 0.2541, 0.5025, 0.3413], ["Si", 0.4988, 0.2468, 0.3407], ["Si", 0.7549, 0.0036, 0.3412], ["Si", 0.5014, 0.7497, 0.3424], ["Si", 0.7529, 0.5025, 0.342], ["Si", 0.125, 0.125, 0.2986], ["Si", 0.375, 0.375, 0.2986], ["Si", 0.125, 0.625, 0.2986], ["Si", 0.375, 0.875, 0.2986], ["Si", 0.625, 0.125, 0.2986], ["Si", 0.875, 0.375, 0.2986], ["Si", 0.625, 0.625, 0.2986], ["Si", 0.875, 0.875, 0.2986], ["Si", 0.0, 0.0, 0.256], ["Si", 0.25, 0.25, 0.256], ["Si", 0.0, 0.5, 0.256], ["Si", 0.25, 0.75, 0.256], ["Si", 0.5, 0.0, 0.256], ["Si", 0.75, 0.25, 0.256], ["Si", 0.5, 0.5, 0.256], ["Si", 0.75, 0.75, 0.256], ["Si", 0.125, 0.375, 0.2133], ["Si", 0.375, 0.125, 0.2133], ["Si", 0.125, 0.875, 0.2133], ["Si", 0.375, 0.625, 0.2133], ["Si", 0.625, 0.375, 0.2133], ["Si", 0.875, 0.125, 0.2133], ["Si", 0.625, 0.875, 0.2133], ["Si", 0.875, 0.625, 0.2133], ["Si", 0.0, 0.25, 0.1706], ["Si", 0.25, 0.0, 0.1706], ["Si", 0.0, 0.75, 0.1706], ["Si", 0.25, 0.5, 0.1706], ["Si", 0.5, 0.25, 0.1706], ["Si", 0.75, 0.0, 0.1706], ["Si", 0.5, 0.75, 0.1706], ["Si", 0.75, 0.5, 0.1706], ["Si", 0.125, 0.125, 0.128], ["Si", 0.375, 0.375, 0.128], ["Si", 0.125, 0.625, 0.128], ["Si", 0.375, 0.875, 0.128], ["Si", 0.625, 0.125, 0.128], ["Si", 0.875, 0.375, 0.128], ["Si", 0.625, 0.625, 0.128], ["Si", 0.875, 0.875, 0.128], ["Si", 0.0037, 0.9966, 0.0855], ["Si", 0.2532, 0.2481, 0.084], ["Si", 0.0058, 0.4951, 0.0836], ["Si", 0.2533, 0.7469, 0.083], ["Si", 0.5015, 0.9992, 0.0844], ["Si", 0.7519, 0.2481, 0.0845], ["Si", 0.4969, 0.5012, 0.0855], ["Si", 0.756, 0.7452, 0.0872], ["Si", 0.1337, 0.3727, 0.0383], ["Si", 0.378, 0.1228, 0.0401], ["Si", 0.13, 0.8755, 0.0412], ["Si", 0.3778, 0.6211, 0.0383], ["Si", 0.6206, 0.3738, 0.0444], ["Si", 0.8816, 0.1223, 0.0423], ["Si", 0.6317, 0.8682, 0.0456], ["Si", 0.8795, 0.6232, 0.0431], ["Si", 0.0319, 0.2155, 0.9995], ["Si", 0.2425, 0.0089, 0.9965], ["Si", 0.9869, 0.7672, 0.0003], ["Si", 0.278, 0.4787, 0.9921], ["Si", 0.4863, 0.2688, 0.9986], ["Si", 0.771, 0.9767, 0.003], ["Si", 0.533, 0.7271, 0.0005], ["Si", 0.7358, 0.508, 0.0039], ["O", 0.1292, 0.6213, 0.4402], ["O", 0.7753, 0.6901, 0.8254], ["Pr", 0.481, 0.7208, 0.4976], ["Pr", 0.6587, 0.0872, 0.5192], ["O", 0.8956, 0.8479, 0.8895], ["O", 0.7662, 0.2808, 0.4723], ["O", 0.3316, 0.3714, 0.6891], ["O", 0.5049, 0.1835, 0.7292], ["Pr", 0.7331, 0.7789, 0.931], ["O", 0.9142, 0.3708, 0.5468], ["O", 0.0242, 0.3506, 0.8782], ["O", 0.362, 0.8944, 0.7312], ["Ga", 0.098, 0.1431, 0.7804], ["O", 0.7104, 0.014, 0.958], ["Pr", 0.0033, 0.2475, 0.4969], ["O", 0.0526, 0.016, 0.4723], ["O", 0.167, 0.117, 0.7284], ["O", 0.2278, 0.5235, 0.9469], ["Pr", 0.4832, 0.9785, 0.6043], ["O", 0.1109, 0.8364, 0.734], ["O", 0.9585, 0.605, 0.7619], ["O", 0.0315, 0.7925, 0.8261], ["O", 0.3914, 0.8367, 0.5568], ["O", 0.5746, 0.2889, 0.6542], ["O", 0.3583, 0.1312, 0.6393], ["Pr", 0.4623, 0.3765, 0.8954], ["O", 0.8026, 0.4277, 0.9685], ["Pr", 0.6049, 0.6377, 0.6911], ["O", 0.3976, 0.0283, 0.8085], ["O", 0.3325, 0.6387, 0.6937], ["O", 0.0181, 0.0052, 0.7965], ["Ga", 0.9176, 0.7001, 0.8598], ["O", 0.6851, 0.4534, 0.7167], ["O", 0.2992, 0.9548, 0.954], ["O", 0.2856, 0.7939, 0.4684], ["O", 0.3504, 0.1779, 0.8908], ["O", 0.9607, 0.4567, 0.4648], ["O", 0.8741, 0.8686, 0.9887], ["Pr", 0.5415, 0.9869, 0.7562], ["Ga", 0.7147, 0.519, 0.8596], ["O", 0.1549, 0.9061, 0.5515], ["Ga", 0.4326, 0.2337, 0.6809], ["O", 0.7028, 0.7084, 0.4673], ["O", 0.7775, 0.3844, 0.6224], ["Ga", 0.8593, 0.1512, 0.7389], ["O", 0.6634, 0.3856, 0.8946], ["Pr", 0.1237, 0.1716, 0.8964], ["O", 0.45, 0.3135, 0.8252], ["Pr", 0.775, 0.4939, 0.5048], ["O", 0.1519, 0.6572, 0.5907], ["Ga", 0.7271, 0.3454, 0.6772], ["Pr", 0.9962, 0.4846, 0.9331], ["O", 0.6399, 0.6189, 0.9856], ["Pr", 0.7646, 0.2258, 0.9251], ["O", 0.9698, 0.758, 0.6614], ["Ga", 0.7226, 0.7439, 0.5721], ["O", 0.6695, 0.8988, 0.5602], ["O", 0.3061, 0.7057, 0.8349], ["Pr", 0.9456, 0.5917, 0.6114], ["Ga", 0.5304, 0.5316, 0.5752], ["O", 0.2288, 0.2234, 0.4699], ["O", 0.6313, 0.6292, 0.5445], ["Pr", 0.3787, 0.3365, 0.5226], ["O", 0.734, 0.9411, 0.8056], ["Pr", 0.8927, 0.8186, 0.7656], ["Pr", 0.613, 0.3571, 0.7807], ["Pr", 0.4942, 0.0125, 0.9179], ["O", 0.4962, 0.9501, 0.4712], ["Ga", 0.3687, 0.8082, 0.6832], ["O", 0.7253, 0.7902, 0.7176], ["O", 0.9798, 0.2579, 0.7632], ["Pr", 0.954, 0.9089, 0.5411], ["Ga", 0.3355, 0.494, 0.7314], ["O", 0.1897, 0.2093, 0.8223], ["Ga", 0.2404, 0.7965, 0.5831], ["O", 0.6257, 0.1223, 0.4386], ["O", 0.0822, 0.4816, 0.655], ["O", 0.874, 0.8743, 0.4455], ["O", 0.9806, 0.2553, 0.9537], ["O", 0.1013, 0.1852, 0.6397], ["Ga", 0.3566, 0.1758, 0.8311], ["O", 0.18, 0.4667, 0.7506], ["O", 0.5241, 0.8468, 0.661], ["Pr", 0.2884, 0.5208, 0.624], ["O", 0.6035, 0.8575, 0.8819], ["O", 0.64, 0.1295, 0.8727], ["Ga", 0.7567, 0.09, 0.8335], ["O", 0.7411, 0.696, 0.6271], ["O", 0.5145, 0.8006, 0.9574], ["O", 0.7364, 0.1654, 0.7791], ["O", 0.5468, 0.2191, 0.9549], ["O", 0.3857, 0.3734, 0.98], ["O", 0.6781, 0.1379, 0.5909], ["Pr", 0.0888, 0.6397, 0.7111], ["Ga", 0.638, 0.2974, 0.6013], ["Pr", 0.2319, 0.8811, 0.7925], ["O", 0.9004, 0.1002, 0.8664], ["O", 0.1384, 0.116, 0.9828], ["O", 0.5068, 0.5522, 0.6299], ["O", 0.1588, 0.1681, 0.5504], ["Ga", 0.6546, 0.8091, 0.8307], ["O", 0.3071, 0.3403, 0.5894], ["Ga", 0.4499, 0.6425, 0.8128], ["O", 0.5441, 0.5061, 0.4714], ["Pr", 0.1025, 0.9719, 0.677], ["O", 0.3864, 0.5487, 0.5451], ["O", 0.8968, 0.0013, 0.7146], ["Pr", 0.2761, 0.0087, 0.5041], ["Pr", 0.1849, 0.75, 0.8967], ["O", 0.4442, 0.125, 0.5375], ["O", 0.8502, 0.2356, 0.6877], ["O", 0.1485, 0.958, 0.8751], ["O", 0.0353, 0.7105, 0.9566], ["Pr", 0.7948, 0.8875, 0.6581], ["O", 0.8735, 0.105, 0.5314], ["O", 0.8749, 0.7004, 0.5498], ["Pr", 0.0043, 0.4443, 0.8105], ["O", 0.0523, 0.5977, 0.8722], ["O", 0.5313, 0.7799, 0.7928], ["Ga", 0.2316, 0.195, 0.6027], ["O", 0.5457, 0.5558, 0.8507], ["Pr", 0.1031, 0.3103, 0.7003], ["Ga", 0.9885, 0.9506, 0.8532], ["O", 0.7869, 0.4276, 0.8177], ["O", 0.4629, 0.5365, 0.7646], ["O", 0.5869, 0.3773, 0.5542], ["O", 0.2705, 0.8594, 0.6381], ["O", 0.9368, 0.9851, 0.6117], ["O", 0.3811, 0.3695, 0.4378], ["Pr", 0.9104, 0.1987, 0.6009], ["O", 0.8168, 0.5979, 0.8987]]}, "structure_after_r2scan": {"lattice_angstrom": [[10.88, 0.0, 0.0], [0.0, 10.88, 0.0], [0.0, 0.0, 31.878]], "sites_fractional": [["Si", 0.9784, 0.9761, 0.4304], ["Si", 0.2701, 0.2734, 0.4241], ["Si", 0.0205, 0.5246, 0.426], ["Si", 0.2239, 0.7324, 0.4279], ["Si", 0.522, 0.0124, 0.4261], ["Si", 0.7217, 0.2347, 0.4261], ["Si", 0.4821, 0.4777, 0.4269], ["Si", 0.7681, 0.772, 0.4297], ["Si", 0.126, 0.3803, 0.3835], ["Si", 0.3746, 0.1219, 0.3853], ["Si", 0.1183, 0.8732, 0.3851], ["Si", 0.3733, 0.6263, 0.3866], ["Si", 0.6205, 0.3745, 0.3826], ["Si", 0.8755, 0.126, 0.3878], ["Si", 0.6301, 0.8744, 0.384], ["Si", 0.8751, 0.6309, 0.3854], ["Si", 0.9998, 0.2498, 0.3427], ["Si", 0.2472, 0.998, 0.3425], ["Si", 0.9982, 0.75, 0.3407], ["Si", 0.2526, 0.5028, 0.341], ["Si", 0.4977, 0.2471, 0.3406], ["Si", 0.7526, 0.0025, 0.3417], ["Si", 0.5, 0.7495, 0.3425], ["Si", 0.7512, 0.5019, 0.3423], ["Si", 0.125, 0.125, 0.2986], ["Si", 0.375, 0.375, 0.2986], ["Si", 0.125, 0.625, 0.2986], ["Si", 0.375, 0.875, 0.2986], ["Si", 0.625, 0.125, 0.2986], ["Si", 0.875, 0.375, 0.2986], ["Si", 0.625, 0.625, 0.2986], ["Si", 0.875, 0.875, 0.2986], ["Si", 0.0, 0.0, 0.256], ["Si", 0.25, 0.25, 0.256], ["Si", 0.0, 0.5, 0.256], ["Si", 0.25, 0.75, 0.256], ["Si", 0.5, 0.0, 0.256], ["Si", 0.75, 0.25, 0.256], ["Si", 0.5, 0.5, 0.256], ["Si", 0.75, 0.75, 0.256], ["Si", 0.125, 0.375, 0.2133], ["Si", 0.375, 0.125, 0.2133], ["Si", 0.125, 0.875, 0.2133], ["Si", 0.375, 0.625, 0.2133], ["Si", 0.625, 0.375, 0.2133], ["Si", 0.875, 0.125, 0.2133], ["Si", 0.625, 0.875, 0.2133], ["Si", 0.875, 0.625, 0.2133], ["Si", 0.0, 0.25, 0.1706], ["Si", 0.25, 0.0, 0.1706], ["Si", 0.0, 0.75, 0.1706], ["Si", 0.25, 0.5, 0.1706], ["Si", 0.5, 0.25, 0.1706], ["Si", 0.75, 0.0, 0.1706], ["Si", 0.5, 0.75, 0.1706], ["Si", 0.75, 0.5, 0.1706], ["Si", 0.125, 0.125, 0.128], ["Si", 0.375, 0.375, 0.128], ["Si", 0.125, 0.625, 0.128], ["Si", 0.375, 0.875, 0.128], ["Si", 0.625, 0.125, 0.128], ["Si", 0.875, 0.375, 0.128], ["Si", 0.625, 0.625, 0.128], ["Si", 0.875, 0.875, 0.128], ["Si", 0.0015, 0.9991, 0.0854], ["Si", 0.2524, 0.2467, 0.0843], ["Si", 0.0032, 0.4969, 0.084], ["Si", 0.2506, 0.7491, 0.0829], ["Si", 0.4988, 0.0013, 0.0846], ["Si", 0.7494, 0.2513, 0.0845], ["Si", 0.4939, 0.5036, 0.085], ["Si", 0.7544, 0.7472, 0.0876], ["Si", 0.1291, 0.3706, 0.0403], ["Si", 0.3742, 0.1214, 0.0389], ["Si", 0.1253, 0.8774, 0.0408], ["Si", 0.3714, 0.6227, 0.0373], ["Si", 0.6186, 0.3771, 0.0439], ["Si", 0.8783, 0.126, 0.0424], ["Si", 0.6293, 0.8716, 0.0469], ["Si", 0.8762, 0.6248, 0.0434], ["Si", 0.0257, 0.2217, 0.9989], ["Si", 0.2323, 0.0113, 0.9945], ["Si", 0.9801, 0.7699, 0.0005], ["Si", 0.2664, 0.473, 0.9935], ["Si", 0.4818, 0.2718, 0.9991], ["Si", 0.7665, 0.9814, 0.0038], ["Si", 0.5283, 0.7344, 0.0018], ["Si", 0.7307, 0.5154, 0.0032], ["O", 0.1247, 0.6248, 0.4422], ["O", 0.7605, 0.7208, 0.8219], ["Pr", 0.4736, 0.7309, 0.5009], ["Pr", 0.6344, 0.0932, 0.5201], ["O", 0.8926, 0.8609, 0.892], ["O", 0.7562, 0.2905, 0.472], ["O", 0.3008, 0.3876, 0.69], ["O", 0.4759, 0.1965, 0.7306], ["Pr", 0.7211, 0.7925, 0.9314], ["O", 0.8929, 0.3795, 0.5476], ["O", 0.0013, 0.3639, 0.8747], ["O", 0.3417, 0.9027, 0.7336], ["Ga", 0.0741, 0.1642, 0.7788], ["O", 0.7054, 0.023, 0.9592], ["Pr", 0.9873, 0.256, 0.4978], ["O", 0.0403, 0.0255, 0.474], ["O", 0.1371, 0.1396, 0.7259], ["O", 0.2047, 0.5023, 0.9486], ["Pr", 0.4522, 0.9975, 0.6033], ["O", 0.0847, 0.8644, 0.734], ["O", 0.9335, 0.6341, 0.761], ["O", 0.0119, 0.8188, 0.8252], ["O", 0.3694, 0.8495, 0.557], ["O", 0.5432, 0.2979, 0.656], ["O", 0.3272, 0.1459, 0.6399], ["Pr", 0.451, 0.3763, 0.8956], ["O", 0.7973, 0.4383, 0.9669], ["Pr", 0.5751, 0.6629, 0.6898], ["O", 0.3829, 0.0357, 0.8104], ["O", 0.3124, 0.6568, 0.6936], ["O", 0.9831, 0.0323, 0.7952], ["Ga", 0.8955, 0.7198, 0.8571], ["O", 0.6499, 0.4768, 0.7146], ["O", 0.2814, 0.9553, 0.951], ["O", 0.2809, 0.7994, 0.4689], ["O", 0.333, 0.1875, 0.8911], ["O", 0.954, 0.4616, 0.4659], ["O", 0.8669, 0.8707, 0.9889], ["Pr", 0.5223, 0.9961, 0.7558], ["Ga", 0.689, 0.5296, 0.8613], ["O", 0.1404, 0.9373, 0.555], ["Ga", 0.3995, 0.2465, 0.683], ["O", 0.703, 0.7121, 0.47], ["O", 0.7393, 0.3924, 0.6205], ["Ga", 0.8333, 0.1766, 0.7393], ["O", 0.6529, 0.3961, 0.8957], ["Pr", 0.1114, 0.192, 0.8948], ["O", 0.4315, 0.324, 0.8254], ["Pr", 0.7578, 0.4976, 0.5032], ["O", 0.1289, 0.6801, 0.5922], ["Ga", 0.6945, 0.3659, 0.6763], ["Pr", 0.9823, 0.4972, 0.9293], ["O", 0.6364, 0.6289, 0.9856], ["Pr", 0.7554, 0.2338, 0.9248], ["O", 0.9411, 0.7838, 0.6652], ["Ga", 0.7004, 0.7565, 0.5729], ["O", 0.6342, 0.9043, 0.5572], ["O", 0.2808, 0.7333, 0.8352], ["Pr", 0.9264, 0.6263, 0.6152], ["Ga", 0.5091, 0.5361, 0.5749], ["O", 0.2162, 0.2266, 0.4691], ["O", 0.6236, 0.6279, 0.5469], ["Pr", 0.3429, 0.3402, 0.5254], ["O", 0.706, 0.9643, 0.805], ["Pr", 0.8683, 0.8452, 0.7638], ["Pr", 0.5854, 0.3786, 0.779], ["Pr", 0.4813, 0.0227, 0.9191], ["O", 0.4864, 0.9577, 0.4723], ["Ga", 0.342, 0.8312, 0.6833], ["O", 0.6865, 0.8265, 0.7196], ["O", 0.9561, 0.2824, 0.7636], ["Pr", 0.9384, 0.9304, 0.5436], ["Ga", 0.308, 0.5093, 0.7321], ["O", 0.1744, 0.2153, 0.8208], ["Ga", 0.2192, 0.8165, 0.5837], ["O", 0.6227, 0.1229, 0.4403], ["O", 0.0595, 0.5115, 0.6573], ["O", 0.8697, 0.8781, 0.4464], ["O", 0.9739, 0.2667, 0.9535], ["O", 0.0673, 0.2101, 0.638], ["Ga", 0.3414, 0.1847, 0.8306], ["O", 0.1503, 0.4866, 0.7507], ["O", 0.4978, 0.8709, 0.6607], ["Pr", 0.2658, 0.5427, 0.6253], ["O", 0.5899, 0.8709, 0.8831], ["O", 0.6136, 0.1467, 0.874], ["Ga", 0.7264, 0.1126, 0.833], ["O", 0.7145, 0.7168, 0.6294], ["O", 0.5087, 0.8159, 0.9604], ["O", 0.7098, 0.1911, 0.7792], ["O", 0.5397, 0.2229, 0.9549], ["O", 0.3815, 0.3765, 0.9812], ["O", 0.645, 0.1386, 0.5944], ["Pr", 0.0719, 0.6659, 0.7125], ["Ga", 0.5993, 0.2993, 0.6023], ["Pr", 0.2076, 0.9057, 0.7929], ["O", 0.8683, 0.1172, 0.8677], ["O", 0.1312, 0.1217, 0.9818], ["O", 0.4819, 0.5705, 0.629], ["O", 0.1519, 0.1983, 0.5481], ["Ga", 0.6335, 0.8282, 0.8305], ["O", 0.2834, 0.3605, 0.5936], ["Ga", 0.4237, 0.6597, 0.815], ["O", 0.5396, 0.5222, 0.4708], ["Pr", 0.0664, 0.9934, 0.6748], ["O", 0.3692, 0.5632, 0.5437], ["O", 0.8641, 0.0282, 0.7129], ["Pr", 0.2628, 0.0156, 0.5028], ["Pr", 0.1473, 0.7824, 0.8934], ["O", 0.422, 0.1343, 0.5377], ["O", 0.8279, 0.2692, 0.6893], ["O", 0.1225, 0.9874, 0.8727], ["O", 0.0294, 0.714, 0.9567], ["Pr", 0.7588, 0.9127, 0.6582], ["O", 0.8495, 0.1202, 0.5329], ["O", 0.8596, 0.7329, 0.5545], ["Pr", 0.9739, 0.468, 0.8082], ["O", 0.0271, 0.6145, 0.8682], ["O", 0.5099, 0.7919, 0.7944], ["Ga", 0.2033, 0.2161, 0.6039], ["O", 0.5191, 0.5671, 0.8528], ["Pr", 0.0701, 0.3337, 0.6996], ["Ga", 0.9609, 0.9746, 0.852], ["O", 0.7574, 0.4527, 0.8157], ["O", 0.4318, 0.5513, 0.7669], ["O", 0.5526, 0.3769, 0.5544], ["O", 0.2419, 0.8807, 0.6394], ["O", 0.9109, 0.0032, 0.6135], ["O", 0.3759, 0.3736, 0.4414], ["Pr", 0.8759, 0.2213, 0.6007], ["O", 0.794, 0.617, 0.8968]]}, "definitions": "The barrier for holes is the channel's valence edge less the insulator's, and that for electrons is the insulator's conduction edge less the channel's. By our own rule, the glass's valence edge passes over one filled level for every 20 anions, which in oxides usually puts it 0.2 to 0.7 eV under the highest, and with nitrogen can put it further. Its conduction edge passes over up to as many empty levels that are spread over fewer than ten atoms.", "run_times": ["r²SCAN and HSE06 on the channel's crystal in our DFT code (8 atoms): 26 s on 16 vCPUs (Intel Xeon).", "melt, quench and vibrations of the glass with PET-MAD, 6 runs (100 atoms): 980 to 1,874 s each on 4 vCPUs (AMD EPYC, Intel Xeon).", "r²SCAN relaxation of the glass in our DFT code, 6 runs (100 atoms): 246 to 1,194 s each on 16 vCPUs (Intel Xeon).", "levels of the glass in our DFT code, once with HSE06 and twice with dielectric-dependent PBE0, 6 runs (100 atoms): 304 to 681 s each on 16 vCPUs (AMD EPYC, Intel Xeon).", "melt and quench of the insulator on the channel with PET-MAD, 10 runs (219 atoms): 520 to 1,505 s each on 16 vCPUs (AMD EPYC, Intel Xeon).", "r²SCAN relaxation of the stack in our DFT code, 10 runs (219 atoms): 236 to 519 s each on 16 vCPUs (Intel Xeon)."]}